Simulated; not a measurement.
{"material": "amorphous Si₆₀H₂₁C₁₉ at 2.053 g/cm³", "family": "covalent amorphous films", "design": {"base": "Si", "second": "C", "second_percent": 19, "third": "H", "third_percent": 21, "fourth": null, "fourth_percent": 0, "packing": 89}, "nominal_atomic_percent": {"C": 19.0, "H": 21.0, "Si": 60.0}, "method": "One cell of this glass, which learned potentials quenched from the melt and DFT then relaxed. One cell's values scatter about the glass's. Springs hindered gas molecules from forming while it was hot, and where there is Si they also hinder any O from bonding to C or H. The density is an input. So fast a quench leaves far more dangling bonds than a real film has, and the composition may really crystallise or unmix. VASP then calculated the cells in r²SCAN+rVV10 at one k-point, without spin. A cell counts as relaxed if no force is over 0.15 eV/Å. A learned potential proposes how the ions follow a strain or a field, and directions in which it slides are pinned. That can leave one cell's modulus a fifth too high. The moduli are Voigt's averages, an upper bound. Neighbours are counted within 0.4 Å of the sum of their covalent radii but not across four-membered rings, and their means are over the atoms other than hydrogen. The mean bond length averages each kind of bond's median, and leaves out bonds to hydrogen. The formation energy is from the elements' crystals and molecules, whose runs had their own cutoff and k-meshes, with no correction. The electrons' responses are plain r²SCAN's. The spectrum is of independent electrons on a finer mesh, with the empty bands raised by HSE06's shift. The index is at 633 nm, from ε∞ in a finite field, with that spectrum's dispersion. A defect's absorption can pull a cell's index below √ε∞.", "check_against_measurements": {"summary": "Against measurements on deposited films, at their measured densities, this method's mean error, and its root-mean-square error in a change, were: Young's modulus 15% high and 31% (9 cases, and 4 with no value); index 31% high and 76% (10 cases, and 7 with no value); dielectric constant κ 4% low and 23% (13 cases, and 1 with no value). Over amorphous materials of all sorts, they were 1% high and 2% for 50 bond lengths, and 1% high and 13% for 53 coordination numbers. The index did no better than predicting no change. No formation energy or thermal conductivity was compared.", "properties": {"Young's modulus": {"bar": "missed, with an error in a change of 31%, against a bar of 22% and 143% for predicting no change", "least_change_taken_as_resolved": "37%"}, "dielectric constant κ": {"bar": "missed, with an error in a change of 23%, against a bar of 15% and 40% for predicting no change", "least_change_taken_as_resolved": "27%"}, "mean bond length": {"bar": "missed, with an error in a change of 2.7% among films, against a bar of 2% and 22% for predicting no change", "least_change_taken_as_resolved": "4%"}, "mean coordination number": {"bar": "missed, with an error in a change of 13% (15% among films), against a bar of 10% and 69% for predicting no change", "least_change_taken_as_resolved": "17%"}}, "failed": {"refractive index": "an error in a change of 76%, against a bar of 3.5% and 18% for predicting no change"}}, "atoms_in_the_cell": {"C": 22, "H": 24, "Si": 69}, "density_g_per_cm3": 2.053, "youngs_modulus_gpa": 95.273, "mean_coordination": 3.934, "mean_bond_length_angstrom": 2.14, "formation_energy_ev_per_atom": 0.209, "pressure_gpa": -3.624, "static_dielectric_constant": 12.131, "refractive_index": 3.155, "bulk_modulus_gpa": 53.386, "shear_modulus_gpa": 39.613, "electronic_dielectric_constant": 9.569, "hse06_gap_between_levels_at_gamma_ev": 0.67, "failures": [], "structure_from_the_learned_potential": {"cubic_cell_side_angstrom": 12.166, "positions_angstrom": {"C": [[7.352, 10.38, 5.584], [9.849, 6.689, 8.565], [0.083, 6.246, 6.749], [2.694, 6.128, 5.267], [5.12, 5.518, 6.22], [2.147, 8.778, 6.203], [5.364, 9.577, 10.224], [2.14, 4.072, 7.402], [0.596, 5.897, 9.732], [9.927, 8.195, 6.001], [4.708, 8.389, 4.468], [0.171, 8.642, 8.443], [3.125, 6.857, 8.373], [0.07, 7.19, 4.189], [4.282, 10.837, 5.679], [3.056, 10.129, 8.352], [5.519, 8.529, 7.308], [4.427, 5.835, 2.757], [2.265, 8.564, 10.743], [5.915, 11.561, 7.954], [8.308, 9.545, 8.489], [11.246, 3.899, 8.578]], "H": [[4.94, 3.18, 7.594], [1.382, 0.815, 7.14], [3.307, 11.117, 10.969], [11.154, 9.674, 1.78], [10.257, 5.241, 10.922], [10.2, 8.526, 10.327], [0.113, 11.871, 5.489], [8.295, 0.385, 6.998], [7.587, 10.463, 11.496], [8.001, 9.14, 1.285], [9.759, 3.073, 11.607], [11.59, 9.88, 4.562], [2.701, 11.255, 2.132], [8.394, 7.661, 0.195], [1.228, 11.058, 11.467], [10.015, 8.614, 3.305], [10.003, 11.611, 1.823], [2.349, 4.05, 10.896], [9.136, 6.045, 2.413], [3.484, 0.606, 7.504], [12.09, 2.295, 0.391], [4.591, 0.837, 9.808], [9.817, 10.755, 6.539], [9.144, 11.397, 10.555]], "Si": [[8.363, 5.912, 7.567], [1.67, 5.336, 11.207], [8.017, 6.521, 3.289], [3.186, 7.222, 11.749], [1.601, 3.071, 5.965], [0.884, 9.608, 11.525], [0.937, 5.127, 1.272], [6.993, 12.069, 6.458], [0.393, 9.225, 1.588], [7.648, 10.777, 3.745], [1.769, 10.502, 3.023], [6.217, 5.182, 2.363], [11.09, 7.538, 7.417], [7.439, 8.726, 2.591], [5.268, 4.005, 10.876], [7.881, 3.637, 7.81], [6.997, 2.67, 9.825], [8.268, 2.977, 11.805], [5.803, 0.235, 0.809], [4.431, 0.193, 4.596], [11.411, 3.17, 5.354], [4.677, 6.184, 9.422], [3.159, 9.554, 4.844], [5.076, 8.943, 2.69], [6.059, 1.823, 5.022], [5.413, 7.829, 10.95], [11.416, 9.522, 9.82], [0.66, 4.905, 8.039], [0.343, 2.819, 1.732], [3.484, 9.919, 10.121], [4.093, 11.426, 7.426], [1.503, 7.468, 9.316], [7.708, 1.523, 1.415], [6.982, 4.943, 0.043], [9.164, 6.497, 5.43], [5.472, 11.294, 2.803], [11.161, 1.709, 3.438], [6.24, 10.997, 11.165], [1.923, 4.716, 4.401], [0.684, 0.179, 4.02], [6.032, 6.66, 7.492], [8.831, 9.643, 6.585], [11.42, 5.622, 5.136], [1.295, 7.215, 5.633], [10.946, 8.543, 4.454], [6.326, 9.765, 8.553], [4.631, 2.289, 0.856], [0.305, 11.959, 7.133], [3.591, 8.479, 7.549], [3.446, 7.338, 1.93], [11.716, 2.424, 9.673], [6.017, 0.49, 9.506], [3.237, 5.48, 6.955], [2.525, 1.484, 4.409], [1.338, 9.854, 7.532], [5.822, 3.707, 6.511], [7.575, 7.044, 11.297], [2.976, 4.619, 2.397], [9.585, 10.927, 9.218], [8.849, 7.954, 9.455], [6.209, 2.79, 2.714], [0.916, 7.152, 2.484], [9.229, 0.319, 2.757], [4.386, 6.481, 4.614], [2.665, 2.321, 2.178], [10.639, 0.701, 8.251], [10.148, 2.902, 7.392], [10.893, 5.468, 9.605], [5.655, 9.473, 5.691]]}}, "structure_relaxed_by_dft": {"cubic_cell_side_angstrom": 12.166, "positions_angstrom": {"C": [[7.373, 10.366, 5.582], [9.852, 6.667, 8.54], [0.101, 6.241, 6.716], [2.667, 6.132, 5.256], [5.122, 5.495, 6.197], [2.18, 8.791, 6.231], [5.381, 9.574, 10.243], [2.158, 4.05, 7.417], [0.61, 5.878, 9.722], [9.949, 8.2, 5.987], [4.706, 8.381, 4.473], [0.179, 8.614, 8.446], [3.152, 6.843, 8.367], [0.122, 7.397, 4.184], [4.294, 10.835, 5.681], [3.066, 10.13, 8.377], [5.54, 8.519, 7.307], [4.395, 5.829, 2.766], [2.275, 8.558, 10.75], [5.919, 11.553, 7.959], [8.315, 9.525, 8.508], [11.247, 3.881, 8.592]], "H": [[4.914, 3.123, 7.56], [1.402, 0.773, 7.116], [3.317, 11.097, 11.041], [11.174, 9.734, 1.764], [10.263, 5.291, 10.94], [10.214, 8.424, 10.387], [0.082, 11.85, 5.491], [8.317, 0.357, 7.045], [7.629, 10.442, 11.51], [7.98, 9.146, 1.243], [9.73, 3.062, 11.538], [11.374, 10.07, 4.505], [2.744, 11.297, 2.149], [8.403, 7.711, 0.186], [1.178, 11.078, 11.28], [9.981, 8.591, 3.288], [10.022, 11.608, 1.783], [2.341, 4.022, 10.964], [9.107, 6.075, 2.33], [3.489, 0.605, 7.526], [12.032, 2.327, 0.417], [4.595, 0.799, 9.855], [9.833, 10.75, 6.574], [9.176, 11.336, 10.607]], "Si": [[8.407, 5.883, 7.48], [1.663, 5.328, 11.217], [8.021, 6.544, 3.258], [3.192, 7.213, 11.777], [1.598, 3.061, 5.953], [0.889, 9.624, 11.489], [0.94, 5.19, 1.298], [7.018, 12.055, 6.471], [0.421, 9.31, 1.565], [7.658, 10.779, 3.735], [1.799, 10.539, 3.032], [6.2, 5.199, 2.37], [11.107, 7.516, 7.382], [7.437, 8.736, 2.559], [5.274, 4.058, 10.841], [7.873, 3.617, 7.789], [6.958, 2.673, 9.805], [8.239, 2.975, 11.79], [5.809, 0.224, 0.807], [4.411, 0.185, 4.578], [11.379, 3.12, 5.421], [4.728, 6.181, 9.382], [3.17, 9.555, 4.858], [5.075, 8.935, 2.681], [6.043, 1.794, 5.013], [5.404, 7.801, 10.947], [11.391, 9.447, 9.83], [0.665, 4.897, 8.012], [0.317, 2.863, 1.741], [3.495, 9.921, 10.147], [4.096, 11.42, 7.43], [1.53, 7.444, 9.311], [7.715, 1.506, 1.401], [6.977, 4.952, 0.052], [9.271, 6.472, 5.347], [5.472, 11.29, 2.81], [11.146, 1.719, 3.475], [6.281, 10.977, 11.186], [1.691, 4.775, 4.404], [0.673, 0.183, 4.027], [6.057, 6.633, 7.457], [8.847, 9.625, 6.589], [11.577, 5.599, 5.011], [1.307, 7.262, 5.632], [10.934, 8.644, 4.429], [6.332, 9.753, 8.558], [4.587, 2.264, 0.889], [0.303, 11.942, 7.144], [3.614, 8.479, 7.561], [3.432, 7.357, 1.942], [11.56, 2.449, 9.795], [6.023, 0.467, 9.521], [3.219, 5.478, 6.927], [2.517, 1.475, 4.464], [1.345, 9.849, 7.553], [5.814, 3.682, 6.5], [7.573, 7.052, 11.318], [2.915, 4.624, 2.466], [9.606, 10.89, 9.255], [8.847, 7.913, 9.442], [6.227, 2.79, 2.711], [0.956, 7.263, 2.488], [9.255, 0.307, 2.737], [4.365, 6.46, 4.615], [2.628, 2.338, 2.223], [10.676, 0.64, 8.299], [10.14, 2.85, 7.424], [10.902, 5.463, 9.606], [5.661, 9.47, 5.687]]}}, "run_times": ["melt and quenches on learned NEPs in LAMMPS, and an anneal on PET-MAD-S 1.6, 6 runs (113 to 115 atoms): 4,752 to 6,613 s each on 4 vCPUs (AMD EPYC).", "r²SCAN+rVV10 relaxation in VASP, 5 runs (113 to 115 atoms): 471 to 776 s each on 16 vCPUs (AMD EPYC).", "r²SCAN response to a field in VASP, 3 runs (113 to 115 atoms): 1,076 to 2,312 s each on 16 vCPUs (AMD EPYC, Intel Xeon).", "r²SCAN+rVV10 force constants in VASP, 3 runs (113 to 115 atoms): 505 to 1,008 s each on 16 vCPUs (AMD EPYC, Intel Xeon).", "r²SCAN+rVV10 elastic constants in VASP, 5 runs (113 to 115 atoms): 740 to 1,545 s each on 16 vCPUs (AMD EPYC, Intel Xeon).", "HSE06 levels in VASP, 3 runs (113 to 115 atoms): 90 to 125 s each on 16 vCPUs (AMD EPYC).", "r²SCAN optical spectrum in VASP, 3 runs (113 to 115 atoms): 637 to 897 s each on 16 vCPUs (AMD EPYC)."]}